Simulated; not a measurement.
{"fragment": "Rh(CH2CHCH2)(CO)2", "formula": "RhC5H5O2", "covered_by": "CH3CH(CH2)CH3*, 2 in the cell, or 2.0 a nm²", "abbreviations": {"CH3CH(CH2)CH3": "isobutyl, C4H9"}, "face": "RhAl(110)", "about": "Part of a network of reactions for the thermal atomic layer deposition of RhAl on itself. The slab was cut from the crystal at rev-vdW-DF2's lattice (a = 2.990 Å), and is 6.4 Å thick, with its lowest 50% of atoms held and Al and Rh outermost. In rev-vdW-DF2 it had the lowest surface energy of 8 endings of 5 low-index faces that aren't polar, each in its smallest cell, at chemical potentials midway between those of the film's equilibria with its two neighbouring solids. In rev-vdW-DF2's tests of this slab with Cl, CO and an adatom, a finer k-mesh than the energies' moved an energy of adsorption by up to 0.04 eV (2.3%), a wider cell (where the site was the same) by 0.009 eV (0.5%), and more held layers by 0.06 eV (3.7%), where the percentages are of those energies' mean size.", "method": "Plane-wave PAW DFT in our DFT code. rev-vdW-DF2 made the structures and vibrations, from starts that learned potentials proposed, and r²SCAN+rVV10, optB88-vdW and RPBE are single points on those structures. optB88-vdW is close kin to rev-vdW-DF2, so their agreement shows little. RPBE has no dispersion, so it binds large fragments too weakly, to the slab and to each other. A star marks what is adsorbed. Energies are electronic, with no zero-point energy unless they say so. PET-MAD ran with D3 dispersion. The slab is Al32Rh32, with its lowest 32 atoms held, in a cell of 1.01 nm² by 25 Å, with a dipole correction. Its k-mesh is 2×2 shifted for structures and 3×3 for energies, which are extrapolated from a Gaussian smearing of 0.2 eV. Each energy had a search for lower electronic states. rev-vdW-DF2's also tested for a magnet, and the other methods have spin only where it found one. In a bond or a structure the slab's atoms are marked (s) and the layer's (l), and z is from the slab's highest atom under the layer alone. Atoms count as bonded within 1.22 times the sum of their covalent radii plus 0.1 Å, and hollows of different stacking aren't told apart. Wavenumbers are with the slab held still, so by the reduced mass the stretch of a bond to one of its atoms is too low, by up to about half where that atom is much the lighter. The layer is held still too, so the stretch of a heavy atom's bond to one of its light atoms can be several times too low. The layer's copies are spectators, and whatever the equation names is added to them. Every structure has that same count, which stay whole on the slab but are arranged anew, and its energy is taken against the layer alone, as its own search arranged it, which needn't be the lowest way. What is added can squeeze the spectators into the rest of a small cell, which can cost more than on a wide face at this coverage. Only a metal atom that is added, bare or in a complex, may bond to spectators, and not if one of its ligands is their like. Any other bond to one counts as another species, and so as another step. Whether such a layer would form, or last at a process's temperature, isn't tested here.", "the_layer_alone_in_rev-vdW-DF2": {"copies_by_their_bonds": {"C to 1 Rh": 2}}, "known_errors": ["Against 9 binding energies of H, O and small molecules on Ru, Rh and Ir, derived from measurements, the mean absolute error was 0.33 eV (29% of the mean size) in rev-vdW-DF2, 0.49 (43%) in r²SCAN+rVV10, 0.33 (29%) in optB88-vdW and 0.29 (25%) in RPBE. In rev-vdW-DF2, all of them were too strong. RPBE's error is mostly that of NH₃ and two alkanes, which it binds too weakly or not at all. In rev-vdW-DF2, 7 differences between them of over 0.2 eV (0.61 on average) were 25% off, and 100% had the right sign. So rev-vdW-DF2 missed our pass mark (0.2 eV and 25%, with differences under 50% off and 85% right in sign). Trends between faces are barely tested. No measured case had a halogen, a precursor or a large ligand, or was on Mo or a compound.", "In all 26 whole reactions that were checked against tabulated enthalpies (of metal halides, carbonyls and RuO₄), all four methods put the way from the gaseous precursor to the film too far uphill, by a mean 1.6 to 1.9 eV a molecule (47% to 57% of the mean size). Their spread doesn't show this error, and how it's shared among the steps is unknown.", "That check is of clean faces. Among spectators only two values were checked, water's binding among O on Ru and CO's barrier to burning among O on Rh (with 0.44 of a layer, against the measured 0.5), and the mean absolute error was 0.18 eV (20% of the mean size) in rev-vdW-DF2, 0.33 (37%) in r²SCAN+rVV10, 0.18 (21%) in optB88-vdW and 0.27 (30%) in RPBE. These are too few for a pass.", "A lower arrangement may exist. A fragment that is no step's reactant has seldom had such a start.", "Of 161 random states and tops on covered faces, a search twice as long from another seed found one lower by over 0.1 eV for 29 (18%), by 1.12 eV at most, and only a higher one for 25. It found one for 1 of the 2 that had none.", "In 14 random cases with no spin in the narrower cells, VASP's r²SCAN+rVV10 gave the saddles' heights over their two ends within 0.008 eV of this program's on average (1.0% of their mean size), and 0.04 eV at worst."], "search": "The learned potential PET-MAD relaxed 56 starts, and then 48 changes to the lowest. The starts brought the free molecule down onto the layer or into a hole in it, or took its poses from the clean face, so a lower form may lie behind a barrier. Another learned potential relaxed the lowest again. DFT relaxed 5 of the proposed structures.", "reaction": "Rh(CH2CHCH2)(CO)2(g) → Rh(CH2CHCH2)(CO)2*", "its_energy_eV": {"covered": {"rev-vdW-DF2": -3.08, "r²SCAN+rVV10": -3.53, "optB88-vdW": -3.1, "RPBE": -0.85, "range": "2.68 eV, 102% of their mean size (0.45 eV without RPBE)", "signs": "agree"}, "clean": {"rev-vdW-DF2": -2.96, "r²SCAN+rVV10": -3.33, "optB88-vdW": -2.89, "RPBE": -1.47}}, "rise_from_the_clean_face_eV": {"rev-vdW-DF2": -0.12, "r²SCAN+rVV10": -0.2, "optB88-vdW": -0.2, "RPBE": 0.62, "range": "0.82 eV, 288% of their mean size (0.08 eV without RPBE)", "signs": "differ, but only by RPBE's"}, "entrance": "PET-MAD pressed the molecule through the layer onto the slab and lifted it off in several ways, and DFT relaxed only the highest point of the lowest one or two, with the height of its centre held and springs that keep its bonds from stretching far, which can raise it. A point whose layer then moved by over 0.8 Å is passed over, so the easiest way in may be lower. It lay 6.9 Å from the slab, and at -0.11 eV against the free molecule in rev-vdW-DF2. So no clear barrier over the gas was seen, but the potential may hide one further in. The layer moved by up to 0.3 Å in that relaxation, so a point further in may lie higher.", "in_rev-vdW-DF2": {"bonded": "Rh to 2 Al and 2 Rh; C to 1 Rh (×3)", "bonded_on_the_clean_face": "Rh to 1 Al and 2 Rh; C to 1 Rh (×2)", "bonds_to_the_slab_Å": {"Rh1–Al(s)": [2.37, 2.54], "Rh1–Rh(s)": [2.78, 2.82], "C2–Rh(s)": [2.24], "C10–Rh(s)": [2.04], "C12–Rh(s)": [2.07]}, "own_bonds_Å": {"Rh1–C5": 2.42, "C2–C5": 1.48, "Rh1–C7": 2.26, "C5–C7": 1.4, "Rh1–C10": 2.04, "C10–O11": 1.18, "Rh1–C12": 2.02, "C12–O13": 1.18}, "bader_charge_e": -1.3, "bader_charges_e": {"Rh1": -0.42, "C2": -0.14, "C5": -0.07, "C7": -0.11, "C10": 0.79, "O11": -1.12, "C12": 0.78, "O13": -1.12}, "work_function_eV": {"the_layer_alone": 4.48, "with_it": 4.56}, "wavenumbers_cm-1": "90 100 103 106 137 160 176 188 215 227 245 320 354 378 388 407 423 452 471 482 636 730 876 908 954 976 993 1168 1243 1367 1411 1485 1770 1798 2942 2949 3009 3041 3128", "to_the_nearest_spectators_Å": ["O13–H(l) 2.20", "O11–H(l) 2.50"], "structure_Å": "Rh1 0.00 0.00 1.76; C2 -0.24 -3.23 2.20; H3 -0.82 -4.13 2.46; H4 0.76 -3.31 2.64; C5 -0.95 -2.03 2.68; H6 -2.01 -1.95 2.40; C7 -0.51 -1.13 3.65; H8 0.42 -1.31 4.18; H9 -1.23 -0.48 4.15; C10 1.86 -0.80 1.98; O11 2.58 -0.93 2.91; C12 -1.48 1.34 2.05; O13 -1.88 1.89 3.02; Al(s) 0.95 1.48 -0.07; Al(s) -0.85 -1.09 -0.16; Rh(s) -1.65 1.44 -0.01; Rh(s) 1.86 -1.01 -0.04; Rh(s) 0.07 -3.48 -0.01; H(l) -3.82 2.72 2.39; H(l) 3.23 -3.33 2.64"}, "run_times": ["a search for a fragment's layers with the learned potential PET-MAD (168 atoms): 3,981 s on 16 vCPUs (AMD EPYC).", "anneals by molecular dynamics, and relaxations with a learned potential, and not DFT (90 atoms): 134 s on one shared H100.", "relaxations with a learned potential, and not DFT, 2 runs (90 to 103 atoms): 1 to 4 s each on one shared H100.", "rev-vdW-DF2 relaxation of a slab in our DFT code, 10 runs (90 to 103 atoms): 82 to 415 s each on 16 vCPUs (AMD EPYC, Intel Xeon).", "rev-vdW-DF2 single point on a slab in our DFT code, with a search for lower electronic states, 6 runs (90 to 103 atoms): 20 to 856 s each on 16 vCPUs (AMD EPYC, Intel Xeon).", "a search for a fragment's poses with the learned potential PET-MAD (77 atoms): 790 s on 16 vCPUs (AMD EPYC).", "a search for a fragment's poses among spectators with the learned potential PET-MAD (103 atoms): 873 s on 16 vCPUs (AMD EPYC).", "r²SCAN+rVV10 single point on a slab in our DFT code, with a search for lower electronic states, 4 runs (90 to 103 atoms): 136 to 164 s each on 16 vCPUs (AMD EPYC, Intel Xeon).", "optB88-vdW single point on a slab in our DFT code, with a search for lower electronic states, 4 runs (90 to 103 atoms): 42 to 56 s each on 16 vCPUs (AMD EPYC).", "RPBE single point on a slab in our DFT code, with a search for lower electronic states, 4 runs (90 to 103 atoms): 34 to 62 s each on 16 vCPUs (AMD EPYC, Intel Xeon).", "rev-vdW-DF2 force constants of an adsorbate by finite differences in our DFT code, 3 runs (103 atoms): 208 to 530 s each on 16 vCPUs (AMD EPYC, Intel Xeon).", "rev-vdW-DF2 relaxation with a molecule's height held in our DFT code, with the learned potential PET-MAD choosing the steps, 2 runs (103 atoms): 104 to 451 s each on 16 vCPUs (AMD EPYC, Intel Xeon)."]}